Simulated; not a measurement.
{"series": "Ions by the loss of X from OsX3, in the gas", "what_changes": "the ligand X", "about": "These values are gathered from the members' own records, and the series may have further members that aren't given here. A pair of members is compared in the methods that have both. The methods disagree on it if two put it in opposite orders, each by more than any stated margin, and it's otherwise too close to tell if one is within that margin. Signs are counted likewise. A percentage is null where the mean size is within the margin. Agreement between methods doesn't show that they're right.", "quantities": [{"quantity": "the threshold at 0 K of dissociative attachment, with the electron on what is lost, in eV", "methods_and_checks": ["A threshold is the least energy that an electron has to bring for the parts at rest, with no barrier or resonance calculated, and a negative one means that the step gives out energy. Single points in PySCF, in a triple-zeta basis with diffuse functions (quadruple zeta for CCSD(T)), on ωB97X-D3(BJ) structures, with a shared spin–orbit shift and, unless the value is vertical, zero-point energy. A member may never have been made. Each ion has the lowest form that any start reached. Other isomers weren't searched for, and may lie lower. Thresholds of attachment aren't checked against measurements."], "members": [{"member": "e⁻ + OsH3 → OsH2 + H⁻ (X = H)", "ωB97M-V": 2.2, "PBE0-D3(BJ)": 2.33, "r²SCAN-D4": 2.36, "B2GP-PLYP-D3(BJ)": 2.42, "CCSD(T)": 2.27}, {"member": "e⁻ + OsMe3 → OsMe2 + CH3⁻ (X = Me)", "ωB97M-V": 2.54, "PBE0-D3(BJ)": 2.76, "r²SCAN-D4": 2.72, "B2GP-PLYP-D3(BJ)": 2.67, "CCSD(T)": 2.52}, {"member": "e⁻ + OsF3 → OsF2 + F⁻ (X = F)", "ωB97M-V": 0.46, "PBE0-D3(BJ)": 0.51, "r²SCAN-D4": 0.85, "B2GP-PLYP-D3(BJ)": 0.38, "CCSD(T)": 0.35}, {"member": "e⁻ + OsCl3 → OsCl2 + Cl⁻ (X = Cl)", "ωB97M-V": -0.64, "PBE0-D3(BJ)": -0.27, "r²SCAN-D4": 0.1, "B2GP-PLYP-D3(BJ)": -0.39, "CCSD(T)": -0.55}, {"member": "e⁻ + OsBr3 → OsBr2 + Br⁻ (X = Br)", "ωB97M-V": -0.9, "PBE0-D3(BJ)": -0.51, "r²SCAN-D4": -0.15, "B2GP-PLYP-D3(BJ)": -0.52, "CCSD(T)": -0.77}, {"member": "e⁻ + OsI3 → OsI2 + I⁻ (X = I)", "ωB97M-V": -1.14, "PBE0-D3(BJ)": -0.7, "r²SCAN-D4": -0.53, "B2GP-PLYP-D3(BJ)": -0.56, "CCSD(T)": -0.91}, {"member": "e⁻ + Os(OH)3 → Os(OH)2 + OH⁻ (X = OH, hydroxo)", "note": "The spin–orbit shift, which is only rough for a transition metal's ions, is 0.32 eV for this value. The quintet of Os(OH)2 lies too close to its triplet to be sure of its spin.", "ωB97M-V": 1.7, "PBE0-D3(BJ)": 1.91, "r²SCAN-D4": 1.98, "B2GP-PLYP-D3(BJ)": 1.76, "CCSD(T)": 1.67}], "agreement": {"margin": 0.05, "all methods": {"on_each_member's_sign": {"agree": 6, "disagree": 1}, "on_each_pair's_order": {"agree": 20, "disagree": 0, "too_close_to_tell": 1}}, "PBE0-D3(BJ) against ωB97M-V": {"on_each_member's_sign": {"agree": 7, "disagree": 0}, "on_each_pair's_order": {"agree": 21, "disagree": 0}, "mean_difference": 0.259, "mean_absolute_difference_as_percent_of_the_mean_size": 18.9, "mean_absolute_difference_in_changes_between_members_as_percent_of_their_mean_size": 9.4}, "r²SCAN-D4 against ωB97M-V": {"on_each_member's_sign": {"agree": 6, "disagree": 1}, "on_each_pair's_order": {"agree": 21, "disagree": 0}, "mean_difference": 0.444, "mean_absolute_difference_as_percent_of_the_mean_size": 32.5, "mean_absolute_difference_in_changes_between_members_as_percent_of_their_mean_size": 16.4}, "B2GP-PLYP-D3(BJ) against ωB97M-V": {"on_each_member's_sign": {"agree": 7, "disagree": 0}, "on_each_pair's_order": {"agree": 20, "disagree": 0, "too_close_to_tell": 1}, "mean_difference": 0.22, "mean_absolute_difference_as_percent_of_the_mean_size": 17.7, "mean_absolute_difference_in_changes_between_members_as_percent_of_their_mean_size": 14.0}, "CCSD(T) against ωB97M-V": {"on_each_member's_sign": {"agree": 7, "disagree": 0}, "on_each_pair's_order": {"agree": 21, "disagree": 0}, "mean_difference": 0.0514, "mean_absolute_difference_as_percent_of_the_mean_size": 7.1, "mean_absolute_difference_in_changes_between_members_as_percent_of_their_mean_size": 7.4}}}, {"quantity": "the threshold at 0 K of dissociative ionisation, in eV", "methods_and_checks": ["A threshold is the least energy that an electron has to bring for the parts at rest, with no barrier or resonance calculated, and a negative one means that the step gives out energy. Single points in PySCF, in a triple-zeta basis with diffuse functions (quadruple zeta for CCSD(T)), on ωB97X-D3(BJ) structures, with a shared spin–orbit shift and, unless the value is vertical, zero-point energy. A member may never have been made. Each ion has the lowest form that any start reached. Other isomers weren't searched for, and may lie lower. The check that follows covers only the members that are marked as within it. On 16 measured thresholds of dissociative ionisation (of halomethanes, three hydrides and three carbonyls), ωB97M-V is off by a mean of 0.25 eV (2.1%), which passes the limit of 3% that was set beforehand, as do its trends."], "members": [{"member": "e⁻ + OsH3 → OsH2⁺ + H + 2 e⁻ (X = H)", "ωB97M-V": 11.3, "PBE0-D3(BJ)": 11.25, "r²SCAN-D4": 11.52, "B2GP-PLYP-D3(BJ)": 11.26, "CCSD(T)": 11.29}, {"member": "e⁻ + OsMe3 → OsMe2⁺ + CH3 + 2 e⁻ (X = Me)", "ωB97M-V": 10.09, "PBE0-D3(BJ)": 10.08, "r²SCAN-D4": 9.98, "B2GP-PLYP-D3(BJ)": 10.13, "CCSD(T)": 10.11}, {"member": "e⁻ + OsF3 → OsF2⁺ + F + 2 e⁻ (X = F)", "ωB97M-V": 13.82, "PBE0-D3(BJ)": 13.57, "r²SCAN-D4": 13.9, "B2GP-PLYP-D3(BJ)": 13.68, "CCSD(T)": 13.5}, {"member": "e⁻ + OsBr3 → OsBr2⁺ + Br + 2 e⁻ (X = Br)", "ωB97M-V": 11.6, "PBE0-D3(BJ)": 11.54, "r²SCAN-D4": 11.69, "B2GP-PLYP-D3(BJ)": 11.69, "CCSD(T)": 11.5}, {"member": "e⁻ + OsI3 → OsI2⁺ + I + 2 e⁻ (X = I)", "ωB97M-V": 10.69, "PBE0-D3(BJ)": 10.66, "r²SCAN-D4": 10.73, "B2GP-PLYP-D3(BJ)": 10.84, "CCSD(T)": 10.59}, {"member": "e⁻ + Os(OH)3 → Os(OH)2⁺ + OH + 2 e⁻ (X = OH, hydroxo)", "note": "The methods disagree on the spin of Os(OH)2⁺: the quartet is lower in PBE0-D3(BJ), by up to 0.02 eV. The relaxed Os(OH)2⁺ is taken as the doublet in every method. The spin–orbit shift, which is only rough for a transition metal's ions, is 0.45 eV for this value.", "ωB97M-V": 11.51, "PBE0-D3(BJ)": 11.6, "r²SCAN-D4": 11.62, "B2GP-PLYP-D3(BJ)": 11.46, "CCSD(T)": 11.51}], "agreement": {"margin": 0.05, "all methods": {"on_each_member's_sign": {"agree": 6, "disagree": 0}, "on_each_pair's_order": {"agree": 14, "disagree": 1}}, "PBE0-D3(BJ) against ωB97M-V": {"on_each_member's_sign": {"agree": 6, "disagree": 0}, "on_each_pair's_order": {"agree": 14, "disagree": 1}, "mean_difference": -0.0517, "mean_absolute_difference_as_percent_of_the_mean_size": 0.7, "mean_absolute_difference_in_changes_between_members_as_percent_of_their_mean_size": 8.7}, "r²SCAN-D4 against ωB97M-V": {"on_each_member's_sign": {"agree": 6, "disagree": 0}, "on_each_pair's_order": {"agree": 15, "disagree": 0}, "mean_difference": 0.0717, "mean_absolute_difference_as_percent_of_the_mean_size": 0.9, "mean_absolute_difference_in_changes_between_members_as_percent_of_their_mean_size": 8.7}, "B2GP-PLYP-D3(BJ) against ωB97M-V": {"on_each_member's_sign": {"agree": 6, "disagree": 0}, "on_each_pair's_order": {"agree": 15, "disagree": 0}, "mean_difference": 0.00833, "mean_absolute_difference_as_percent_of_the_mean_size": 0.7, "mean_absolute_difference_in_changes_between_members_as_percent_of_their_mean_size": 9.0}, "CCSD(T) against ωB97M-V": {"on_each_member's_sign": {"agree": 6, "disagree": 0}, "on_each_pair's_order": {"agree": 14, "disagree": 0, "too_close_to_tell": 1}, "mean_difference": -0.085, "mean_absolute_difference_as_percent_of_the_mean_size": 0.8, "mean_absolute_difference_in_changes_between_members_as_percent_of_their_mean_size": 9.7}}}, {"quantity": "the threshold at 0 K of dissociative attachment, with the electron on what remains, in eV", "methods_and_checks": ["A threshold is the least energy that an electron has to bring for the parts at rest, with no barrier or resonance calculated, and a negative one means that the step gives out energy. Single points in PySCF, in a triple-zeta basis with diffuse functions (quadruple zeta for CCSD(T)), on ωB97X-D3(BJ) structures, with a shared spin–orbit shift and, unless the value is vertical, zero-point energy. A member may never have been made. Each ion has the lowest form that any start reached. Other isomers weren't searched for, and may lie lower. Thresholds of attachment aren't checked against measurements."], "members": [{"member": "e⁻ + OsH3 → OsH2⁻ + H (X = H)", "ωB97M-V": 1.52, "PBE0-D3(BJ)": 1.67, "r²SCAN-D4": 1.83, "B2GP-PLYP-D3(BJ)": 1.59, "CCSD(T)": 1.56}, {"member": "e⁻ + OsMe3 → OsMe2⁻ + CH3 (X = Me)", "ωB97M-V": 1.45, "PBE0-D3(BJ)": 1.73, "r²SCAN-D4": 1.73, "B2GP-PLYP-D3(BJ)": 1.6, "CCSD(T)": 1.38}, {"member": "e⁻ + OsF3 → OsF2⁻ + F (X = F)", "ωB97M-V": 1.39, "PBE0-D3(BJ)": 1.46, "r²SCAN-D4": 1.77, "B2GP-PLYP-D3(BJ)": 1.3, "CCSD(T)": 1.24}, {"member": "e⁻ + OsBr3 → OsBr2⁻ + Br (X = Br)", "ωB97M-V": -0.46, "PBE0-D3(BJ)": -0.03, "r²SCAN-D4": 0.19, "B2GP-PLYP-D3(BJ)": -0.14, "CCSD(T)": -0.36}, {"member": "e⁻ + OsI3 → OsI2⁻ + I (X = I)", "ωB97M-V": -1.09, "PBE0-D3(BJ)": -0.54, "r²SCAN-D4": -0.36, "B2GP-PLYP-D3(BJ)": -0.53, "CCSD(T)": -0.84}, {"member": "e⁻ + Os(OH)3 → Os(OH)2⁻ + OH (X = OH, hydroxo)", "ωB97M-V": 1.94, "PBE0-D3(BJ)": 2.05, "r²SCAN-D4": 2.21, "B2GP-PLYP-D3(BJ)": 1.98, "CCSD(T)": 1.85}], "agreement": {"margin": 0.05, "all methods": {"on_each_member's_sign": {"agree": 5, "disagree": 1}, "on_each_pair's_order": {"agree": 13, "disagree": 1, "too_close_to_tell": 1}}, "PBE0-D3(BJ) against ωB97M-V": {"on_each_member's_sign": {"agree": 5, "disagree": 0, "too_close_to_tell": 1}, "on_each_pair's_order": {"agree": 14, "disagree": 1}, "mean_difference": 0.265, "mean_absolute_difference_as_percent_of_the_mean_size": 20.3, "mean_absolute_difference_in_changes_between_members_as_percent_of_their_mean_size": 16.5}, "r²SCAN-D4 against ωB97M-V": {"on_each_member's_sign": {"agree": 5, "disagree": 1}, "on_each_pair's_order": {"agree": 14, "disagree": 0, "too_close_to_tell": 1}, "mean_difference": 0.437, "mean_absolute_difference_as_percent_of_the_mean_size": 33.4, "mean_absolute_difference_in_changes_between_members_as_percent_of_their_mean_size": 16.5}, "B2GP-PLYP-D3(BJ) against ωB97M-V": {"on_each_member's_sign": {"agree": 6, "disagree": 0}, "on_each_pair's_order": {"agree": 14, "disagree": 0, "too_close_to_tell": 1}, "mean_difference": 0.175, "mean_absolute_difference_as_percent_of_the_mean_size": 15.7, "mean_absolute_difference_in_changes_between_members_as_percent_of_their_mean_size": 19.7}, "CCSD(T) against ωB97M-V": {"on_each_member's_sign": {"agree": 6, "disagree": 0}, "on_each_pair's_order": {"agree": 15, "disagree": 0}, "mean_difference": 0.0133, "mean_absolute_difference_as_percent_of_the_mean_size": 8.9, "mean_absolute_difference_in_changes_between_members_as_percent_of_their_mean_size": 12.7}}}]}